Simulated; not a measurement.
{"formula": "Ca3(BH4)3(BO3)", "space_group": "Cmc2_1", "property": "elastic stiffness", "method": {"name": "r²SCAN, from the stresses under strains of about 1% with the atoms relaxed, at 0 K", "program": "dft", "known_error": "In our tests of r²SCAN on semiconductors and insulators without moments, the bulk modulus was typically 6% from the measured one (167 crystals), and the shear modulus 4%, mostly too high (57)."}, "notes": ["The constants are the independent ones, in Voigt's notation, with x along a and y in the plane of a and b.", "The first three moduli are a polycrystal's, as Hill's means of Reuss's and Voigt's bounds, and they give the sound speeds and the Debye temperature. The hydrostatic bulk modulus is a single crystal's, in the limit of zero pressure. The minimum conductivity is Cahill's estimate of what vibrations alone would carry in the same solid fully disordered, at high temperature, and isn't the crystal's.", "An elastically stable crystal can still have unstable vibrations.", "The remaining notes are on the crystal's structure and ground state.", "The gap in r²SCAN is typically 20 to 30% too narrow, by our tests."], "values": {"bulk_modulus_GPa": 49.8, "shear_modulus_GPa": 24.5, "young_modulus_GPa": 63.1, "poisson_ratio": 0.29, "elastically_stable": true, "elastic_constants_GPa": {"C11": 84.3, "C12": 34.0, "C13": 33.4, "C22": 81.9, "C23": 28.1, "C33": 91.5, "C44": 20.8, "C55": 23.2, "C66": 25.2}, "density_g_per_cm3": 1.77, "hydrostatic_bulk_modulus_GPa": 49.8, "bulk_modulus_bounds_GPa": [49.8, 49.8], "shear_modulus_bounds_GPa": [24.3, 24.7], "universal_anisotropy_index": 0.08, "bulk_over_shear_modulus": 2.04, "young_moduli_along_x_y_z_GPa": [64.4, 65.5, 75.1], "linear_compressibilities_along_x_y_z_per_TPa": [6.37, 7.39, 6.33], "longitudinal_sound_speed_km_per_s": 6.83, "transverse_sound_speed_km_per_s": 3.72, "mean_sound_speed_km_per_s": 4.15, "debye_temperature_K": 582, "minimum_lattice_thermal_conductivity_W_per_m_K": 1.8}, "structure": {"cell": {"a": 8.937, "b": 7.999, "c": 11.748}, "sites": [["Ca", "4a", 0, 0.0793, 0], ["Ca", "8b", 0.2318, 0.2217, 0.2684], ["H", "4a", 0, 0.3508, 0.7928], ["H", "4a", 0, 0.4105, 0.3339], ["H", "8b", 0.1088, 0.4879, 0.1932], ["H", "8b", 0.1245, 0.2405, 0.4523], ["H", "8b", 0.1623, 0.3356, 0.979], ["H", "8b", 0.1799, 0.1238, 0.5945], ["H", "8b", 0.2442, 0.3575, 0.5643], ["B", "4a", 0, -0.001, 0.7758], ["B", "4a", 0, 0.4931, 0.754], ["B", "8b", 0.2235, 0.2213, 0.5216], ["O", "4a", 0, 0.1233, 0.1932], ["O", "8b", 0.1329, 0.0485, 0.8241]], "relaxed_in": "r²SCAN", "starting_structure": "a calculated one from the Materials Project"}, "ground_state": {"method": "r²SCAN", "program": "dft", "energy_above_hull_meV_per_atom": 0, "magnetic_order": "none"}, "run_times": {"this_property": ["r²SCAN relaxation in a fixed cell for the elastic constants, 7 runs (44 atoms, 48 k-points): from 19 s (3 steps) to 44 s (5 steps) on 16 vCPUs (AMD EPYC), summing to 4.0 min."]}}